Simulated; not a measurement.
{"formula": "CaPtAuAl5", "space_group": "Imm2", "property": "electric field gradients and quadrupole couplings", "method": {"name": "r²SCAN", "program": "dft", "known_error": "These runs use's own PAW data, which differ from the ground state's."}, "notes": ["The gradients are for atoms at rest. Vzz is the tensor's principal value of largest size. A coupling is the size of eQVzz/h, for the isotope's tabulated quadrupole moment Q (Stone, IAEA, INDC(NDS)-0833, 2021). A site's number counts its element's sites in the structure's order.", "Spin–orbit coupling is left out, which can move the gradients at and beside Pt and Au. In our tests it moved some heavy elements' by next to nothing, and Bi's in Bi₂Se₃ by over half.", "At Ca, Pt, Al1, Al2 and Al3, a coarser mesh of k-points may change the gradient by up to a quarter, or by 0.04 × 10²¹ V/m² where it is small.", "We haven't compared a gradient at Pt with measurement, so the known error doesn't cover it."], "caution": "Some of these results are doubtful; see the notes after them.", "structure": {"cell": {"a": 4.045, "b": 7.48, "c": 9.806}, "sites": [["Ca", "2a", 0, 0, 0], ["Pt", "2b", 0, 0.5, 0.2475], ["Au", "2b", 0, 0.5, 0.7486], ["Al", "2b", 0, 0.5, 1.0016], ["Al", "4d", 0, 0.1934, 0.3533], ["Al", "4d", 0, 0.1828, 0.655]], "relaxed_in": "r²SCAN", "starting_structure": "a guess, made by putting other elements into a known structure and scaling its cell"}, "values": {"sites": {"Ca": {"Vzz_1e21_V_per_m2": 3.7, "asymmetry": 0.18, "isotope": "43Ca", "quadrupole_coupling_size_MHz": 3.65, "highest_NQR_line_MHz": 0.779}, "Pt": {"Vzz_1e21_V_per_m2": -3.07, "asymmetry": 0.58}, "Au": {"Vzz_1e21_V_per_m2": 4.82, "asymmetry": 0.7, "Vzz_axis": "along a", "isotope": "197Au", "quadrupole_coupling_size_MHz": 63.7, "highest_NQR_line_MHz": 34.4}, "Al1": {"Vzz_1e21_V_per_m2": -4.18, "asymmetry": 0.37, "isotope": "27Al", "quadrupole_coupling_size_MHz": 14.8, "highest_NQR_line_MHz": 4.33}, "Al2": {"Vzz_1e21_V_per_m2": -2.0, "asymmetry": 0.01, "isotope": "27Al", "quadrupole_coupling_size_MHz": 7.08, "highest_NQR_line_MHz": 2.12}, "Al3": {"Vzz_1e21_V_per_m2": 1.45, "asymmetry": 0.99, "isotope": "27Al", "quadrupole_coupling_size_MHz": 5.14, "highest_NQR_line_MHz": 1.36}}}, "ground_state": {"method": "r²SCAN", "program": "dft", "energy_above_hull_meV_per_atom": 47, "magnetic_order": "none"}, "notes_on_the_results": {"notes": ["By Löwdin's projections in the DFT code, Au's d orbitals hold 9.52 electrons, and dxy + dx²−y² − (dxz + dyz)/2 − dz² is −0.02, with z along the axis of Vzz. These counts move charge from anions to cations, so they compare only between sites with like neighbours, and to about 0.03 electron. A positive imbalance makes Vzz more positive, but uneven p orbitals, which aren't counted, often outweigh it.", "The gradient at Pt is what is left of large parts that cancel.", "The gradient at Au is less sure than the known error says. Those of linear gold(I) were 11 to 38% too small, and those of square-planar gold(III) up to 1.9 mm/s off, most of all where the measured one is near zero.", "Where the asymmetry is near 1, Vzz's sign and axis say little."]}, "run_times": {"this_property": ["r²SCAN single point with electric field gradients (8 atoms, 2,880 k-points): 2.4 min on 4 vCPUs (Intel Xeon).", "r²SCAN single point with electric field gradients on a coarser k-mesh as a check (8 atoms, 1,536 k-points): 42 s on 4 vCPUs (Intel Xeon).", "r²SCAN single point (8 atoms, 576 k-points): 25 s on 4 vCPUs (AMD EPYC).", "Together these used 14 vCPU-minutes."]}}